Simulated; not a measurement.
{"fragment": "BH2OC(CH3)(CHC(CH3)(O))", "formula": "BC5H9O2", "face": "Ni(111)", "about": "Part of a network of reactions for the thermal atomic layer deposition of Ni on itself. The slab was cut from the crystal at rev-vdW-DF2's lattice (a = 3.497 Å), and is 6.1 Å thick, with its lowest 50% of atoms held. It's a magnet in rev-vdW-DF2, with up to 0.7 μB on an atom, and the learned potentials that proposed its structures take no spin. In rev-vdW-DF2's tests of this slab with Cl, CO and an adatom, a finer k-mesh than the energies' moved an energy of adsorption by up to 0.01 eV (0.8%), a wider cell (where the site was the same) by 0.007 eV (0.4%), and more held layers by 0.01 eV (0.6%), where the percentages are of those energies' mean size. r²SCAN+rVV10 makes the clean slab a stronger magnet than rev-vdW-DF2 does (0.81 μB an atom against 0.65), and can stand apart on it: counted from CH₄ and H₂, it puts a C atom 0.48 eV higher, against at most 0.13 on the pure metals without spin.", "method": "Plane-wave PAW DFT. rev-vdW-DF2 made the structures and vibrations, from starts that learned potentials proposed, and r²SCAN+rVV10, optB88-vdW and RPBE are single points on those structures. optB88-vdW is close kin to rev-vdW-DF2, so their agreement shows little, and RPBE has no dispersion, so it binds large fragments too weakly. A star marks what is adsorbed. Each fragment is alone in its cell on a clean face, where a film that grows is crowded and rough. Energies are electronic, with no zero-point energy unless they say so. The slab is Ni64, with its lowest 32 atoms held, in a cell of 0.85 nm² by 22.5 Å, with a dipole correction. Its k-mesh is 2×2 shifted for structures and 3×3 shifted for energies, which are extrapolated from a Gaussian smearing of 0.2 eV. Each energy had a search for lower electronic states. rev-vdW-DF2's also tested for a magnet, and the other methods have spin only where it found one. Free molecules and solids were relaxed in rev-vdW-DF2 too, in cells and meshes of their own, and each method has one cutoff for them and the slab. Atoms count as bonded within 1.22 times the sum of their covalent radii plus 0.1 Å, and hollows of different stacking aren't told apart. Wavenumbers are with the slab held still, so by the reduced mass the stretch of a bond to one of its atoms is too low, by up to about half where that atom is much the lighter.", "search": "The learned potential PET-MAD relaxed 112 starts, which were made by docking it at random sites. It then tried 96 changes to the lowest. Another learned potential relaxed 144 more starts. DFT relaxed 5 of the proposed structures.", "known_errors": ["Against 9 binding energies of H, O and small molecules on Ru, Rh and Ir, derived from measurements, the mean absolute error was 0.33 eV (29% of the mean size) in rev-vdW-DF2, 0.49 (43%) in r²SCAN+rVV10, 0.33 (29%) in optB88-vdW and 0.29 (25%) in RPBE. In rev-vdW-DF2, all of them were too strong. RPBE's error is mostly that of NH₃ and two alkanes, which it binds too weakly or not at all. In rev-vdW-DF2, 7 differences between them of over 0.2 eV (0.61 on average) were 25% off, and 100% had the right sign. So rev-vdW-DF2 missed our pass mark (0.2 eV and 25%, with differences under 50% off and 85% right in sign). Trends between faces are barely tested. No measured case had a halogen, a precursor or a large ligand, or was on Mo or a compound.", "A random 75 early fragments were searched again, about three times as hard and from another seed. In rev-vdW-DF2 that found a state over 0.1 eV lower (3% of a mean formation energy) in 6 of them, by at most 0.8 eV. The larger ones among them had had about 50 to 65 starts on PET-MAD, where later ones have 112."], "first_starts_that_became_something_else_on_PET-MAD": {"BHOC(CH3)(CHC(CH3)(O))* + H*": 28, "cyclo[BHC(CH3)(CHC(CH3)(O))O]* + H*": 4, "cyclo[BC(CH3)(CHC(CH3)(O))O]* + 2 H*": 4, "cyclo[BH2OC(CH3)CHC(CH3)O]*": 2, "others": 1}, "adsorption_energy_eV": {"reaction": "BH2OC(CH3)(CHC(CH3)(O))(g) → BH2OC(CH3)(CHC(CH3)(O))*", "rev-vdW-DF2": -1.45, "r²SCAN+rVV10": -2.04, "optB88-vdW": -1.31, "RPBE": 0.74, "range": "2.78 eV, 201% of their mean size (0.73 eV without RPBE)", "signs": "differ, but only by RPBE's"}, "formation_energy_eV": {"reaction": "BH3(g) + 2 H2O(g) + 5 CH4(g) → BH2OC(CH3)(CHC(CH3)(O))* + 9 H2(g)", "rev-vdW-DF2": 2.11, "r²SCAN+rVV10": 2.21, "optB88-vdW": 2.17, "RPBE": 5.38, "range": "3.27 eV, 110% of their mean size (0.10 eV without RPBE)", "signs": "agree"}, "desorption": {"about": "Whole, by detailed balance with an ideal gas, assuming that every collision sticks with no barrier, on 15 sites a nm². It may react sooner. The adsorbate's atoms vibrate harmonically on a rigid slab, with imaginary modes and those under 50 cm⁻¹ raised to that, which understates the entropy of what is loosely bound.", "°C": [200, 300, 400], "rev-vdW-DF2_zero_point_change_on_adsorbing_eV": -0.16, "free_energy_of_adsorption_at_10_Pa_eV": {"rev-vdW-DF2": [-0.1, 0.21, 0.51], "r²SCAN+rVV10": [-0.69, -0.39, -0.08], "optB88-vdW": [0.04, 0.35, 0.65]}, "log10_rate_constant_per_s": {"rev-vdW-DF2": [2.8, 5.7, 7.6], "r²SCAN+rVV10": [-3.5, 0.5, 3.2], "optB88-vdW": [4.3, 6.9, 8.7], "range": [7.8, 6.4, 5.5]}, "unbound_at_this_structure_or_too_weakly_bound_for_a_rate_in": ["RPBE"]}, "in_rev-vdW-DF2": {"bonded": "B to 3 Ni; H to 1 Ni (×2); C to 1 Ni (×3); O to 2 Ni", "bonds_to_the_slab_Å": {"B1–Ni(s)": [1.99, 2.11, 2.16], "H2–Ni(s)": [1.77], "H3–Ni(s)": [1.6], "C5–Ni(s)": [1.99], "C10–Ni(s)": [2.08], "C12–Ni(s)": [2.02], "O17–Ni(s)": [1.99, 2.09]}, "own_bonds_Å": {"B1–H2": 1.28, "B1–H3": 1.34, "B1–O4": 1.43, "O4–C5": 1.44, "C5–C6": 1.51, "C5–C10": 1.47, "C10–C12": 1.46, "C12–C13": 1.51, "C12–O17": 1.36}, "bader_charge_e": -0.82, "bader_charges_e": {"B1": 1.37, "O4": -1.24, "C5": 0.36, "C6": 0.04, "C10": -0.15, "C12": 0.51, "C13": 0.02, "O17": -1.03}, "work_function_eV": {"clean": 5.33, "with_it": 4.3}, "d_band_centre_of_the_bonded_atoms_when_clean_eV": -1.46, "moment_of_the_cell_μB": {"clean": 41.45, "with_it": 39.79}, "largest_move_of_a_slab_atom_Å": 0.15, "wavenumbers_cm-1": "81 109 120 133 177 186 207 238 262 274 311 344 378 399 428 445 493 533 602 659 709 766 830 857 944 957 977 987 1010 1036 1058 1148 1177 1220 1312 1318 1343 1346 1410 1411 1419 1426 1680 1979 2845 2905 2910 2984 2995 3028 3072", "poses_and_their_eV_above_it_on_the_structures_mesh": [["B to 3 Ni; H to 1 Ni (×2); C to 1 Ni (×3); O to 2 Ni", 0.0], ["B to 3 Ni; H to 1 Ni (×2); C to 1 Ni (×2); C to 2 Ni; O to 2 Ni", 0.01], ["B to 3 Ni; H to 1 Ni (×2); C to 1 Ni (×2); C to 2 Ni; O to 1 Ni", 0.03], ["B to 3 Ni; H to 1 Ni (×2); C to 1 Ni (×2); C to 2 Ni; O to 2 Ni", 0.07], ["B to 3 Ni; H to 1 Ni (×2); O to 1 Ni (×2); C to 1 Ni (×2)", 0.12]], "structure_Å": "B1 0.00 0.00 1.53; H2 0.98 -0.75 1.88; H3 0.33 1.30 1.61; O4 -1.23 -0.29 2.19; C5 -2.31 0.65 2.05; C6 -2.21 1.79 3.03; H7 -3.04 2.49 2.89; H8 -2.25 1.39 4.06; H9 -1.27 2.34 2.90; C10 -3.63 0.03 1.84; H11 -4.48 0.72 2.04; C12 -3.97 -1.39 1.93; C13 -3.25 -2.34 2.86; H14 -3.50 -3.38 2.59; H15 -2.17 -2.19 2.85; H16 -3.62 -2.15 3.88; O17 -5.25 -1.76 1.67; Ni(s) -1.14 -0.96 -0.03; Ni(s) 1.30 -0.93 0.15; Ni(s) 0.12 1.30 0.02; Ni(s) -2.37 1.22 0.14; Ni(s) -3.56 -0.95 0.01; Ni(s) -4.89 -3.07 0.09; Ni(s) -6.12 -0.92 0.08"}, "run_times": ["a search for a fragment's poses with the learned potential PET-MAD (81 atoms): 1,066 s on 16 vCPUs (Intel Xeon).", "relaxations with a learned potential, and not DFT (81 atoms): 24 s on one shared H100.", "rev-vdW-DF2 relaxation of a slab, 6 runs (64 to 81 atoms): 78 to 594 s each on 16 vCPUs (AMD EPYC, Intel Xeon).", "rev-vdW-DF2 single point on a slab, with a search for lower electronic states, 4 runs (64 to 81 atoms): 145 to 513 s each on 16 vCPUs (AMD EPYC, Intel Xeon).", "r²SCAN+rVV10 single point on a slab, with a search for lower electronic states, 2 runs (64 to 81 atoms): 550 to 941 s each on 16 vCPUs (Intel Xeon).", "optB88-vdW single point on a slab, with a search for lower electronic states, 2 runs (64 to 81 atoms): 158 to 182 s each on 16 vCPUs (AMD EPYC).", "RPBE single point on a slab, with a search for lower electronic states, 2 runs (64 to 81 atoms): 263 to 316 s each on 16 vCPUs (AMD EPYC, Intel Xeon).", "rev-vdW-DF2 force constants of an adsorbate by finite differences in the DFT code, 3 runs (81 atoms): 1,229 to 1,690 s each on 16 vCPUs (Intel Xeon)."]}